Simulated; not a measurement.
{"formula": "SrTeSe2", "space_group": "Pm", "property": "point defect", "of": {"defect": "F on Se's site", "site": ["Se", "2c", 0.5133, 0.2546, 0.1405]}, "method": {"name": "HSE06 supercell at one k-point, with the atoms held where r²SCAN+rVV10 left them after a search in PBEsol, and corrected for its size", "program": "VASP 6.6.1, with our DFT code for the band gap and the permittivities, and pydefect 0.10.1 for the correction"}, "notes": ["Charges from +1 to −1 were calculated, in a supercell of 48 atoms whose images lie 11.5 Å apart. There, at one mean-value k-point, away from Γ, VASP relaxed 13 defect structures with PBEsol, and then, with r²SCAN+rVV10, the best at each charge that the defect held. A relaxation stops, often at its first step in the second functional, once it is predicted to gain under 4 meV more in the first or 8 meV in the second, and that gain is counted. One that runs out of steps may have up to 50 meV left. The size correction (after Kumagai and Oba) uses a static permittivity of 9 to 41 by axis. Of two sites it is on the one that is lowest at a charge of +1, by 0.21 eV in PBEsol. Its other charges were started only there, and on another site its levels may differ.", "Only the nearest neighbours are listed, so longer bonds may be left out.", "The remaining notes are on the crystal's structure and ground state.", "Without spin–orbit coupling, a narrow gap in r²SCAN+rVV10 of a compound of Sb, Te, Hg or Tl can be too wide as well as too narrow.", "With spin–orbit coupling a gap in r²SCAN+rVV10 is usually too narrow, so it needn't be nearer the real one than the gap without."], "caution": "Some of these results are doubtful; see the notes after them.", "structure": {"cell": {"a": 4.434, "b": 7.746, "c": 7.077, "beta": 92.34}, "sites": [["Sr", "1a", 0, 0, 0], ["Sr", "1b", 0.0126, 0.5, 0.3013], ["Te", "1a", 0.2559, 0, 0.4734], ["Te", "1b", 0.3258, 0.5, 0.8731], ["Se", "2c", -0.0094, 0.25, 0.6492], ["Se", "2c", 0.5133, 0.2546, 0.1405]], "relaxed_in": "r²SCAN+rVV10", "starting_structure": "a calculated one from the Alexandria database"}, "values": {"host_band_gap_eV": 0.94, "stable_charges": null, "transition_levels": [{"charges": "+1/-1", "above_valence_band_eV": null, "below_conduction_band_eV": null}]}, "ground_state": {"method": "r²SCAN+rVV10", "program": "our DFT code", "energy_above_hull_meV_per_atom": 56, "magnetic_order": "none"}, "notes_on_the_results": {"notes": ["VASP then ran HSE06 on three of the defect's structures and on the perfect cell, with the atoms held. Those are the states that were stable in r²SCAN or might become so, and the hybrid hasn't tested any other charge. The valence-band top is the perfect cell's highest level, moved by r²SCAN's step from its k-point to the true top, and the gap of 0.9 eV is HSE06's by our DFT code. These values leave out spin–orbit coupling, which narrows the ground state's gap by 0.12 eV.", "As the Fermi level rises through the gap, the defect's charge seems to go from +1 to −1. (+1/−1) isn't settled: at a charge of 0, not every starting structure settled in the search for a distortion that traps its electron. Whatever that state's energy, the charges +1 and −1 cross 0.68 eV above the valence-band top and 0.25 eV below the conduction-band bottom, so the donor level is at least that deep. The charge of −1 may not be stable at all, since the state at a charge of 0 may lie lower.", "Counting from the valence-band top, the study from r²SCAN+rVV10's energies, in the same gap, has (+1/0) at 0.55 eV; (0/−1) at 0.65 eV. That study's energy at a charge of 0 isn't plain r²SCAN's, whose self-interaction tends to spread a carrier. The trapped electron's energy is taken from its orbital, as calculated in the same structure without that carrier. Not all of that study's levels are settled.", "At a charge of +1, it has 2 Sr at 2.38 Å, where Se had 2 Te at 2.79 to 3.31 Å and 4 Sr at 3.10 to 3.17 Å (of which 2 Sr are now 3.83 to 3.94 Å away and 2 Te are now 3.29 to 3.67 Å away), and lies 0.8 Å off the site. At a charge of −1, it has 2 Sr at 2.31 to 2.38 Å and 1 Te at 2.85 Å, where Se had 2 Te at 2.79 to 3.31 Å and 4 Sr at 3.10 to 3.17 Å (of which 2 Sr are now 3.73 to 4.31 Å away and 1 Te is now 3.22 Å away), and lies 1.0 Å off the site, and one Te atom has moved 1.5 Å towards the defect's site.", "With self-interaction taken out, the study in r²SCAN traps an electron 0.39 eV from the conduction-band bottom, at a charge of 0. Methods can differ by half an eV or more on such a carrier, even on one structure.", "Not every starting structure settled in the search for a distortion that traps an electron at a charge of +1, so a lower state at a charge of 0 may have been missed. At a charge of −1 the extra electrons spread widely from each of the search's usual starting structures that settled in PBEsol, whose conduction band lies too low. So four distorted starting structures were relaxed again at a k-point where that band lies 0.35 eV higher. The lowest structure that kept those electrons localised was relaxed in r²SCAN+rVV10 at the usual k-point, and kept them there too.", "These further numbers aren't settled. A state at a charge of 0 isn't counted, since a carrier is bound less than in r²SCAN with its self-interaction taken out. If it is counted, then by HSE06's own states, at +1, 0 and −1, the metastable (+1/0) lies 0.22 eV below the conduction-band bottom."], "on_the_method": {"known_error": "Twenty donors' levels were 0.13 eV from measured ones on average, but the eight deeper than 0.1 eV were 0.3 off and the worst 1.2."}}, "run_times": {"this_property": ["Our DFT code, r²SCAN single point, 2 runs (8 atoms): 14 s (45 k-points) and 21 s (168 k-points) on 4 vCPUs (AMD EPYC).", "Our DFT code, r²SCAN single point with band energies (8 atoms, 90 k-points, bands at 176 k-points): 17 s on 16 vCPUs (AMD EPYC).", "Our DFT code, r²SCAN single point with band energies, 2 runs (8 atoms, 90 k-points): 19 s (bands at 20 k-points) and 25 s (bands at 30 k-points) on 4 vCPUs (AMD EPYC).", "Our DFT code, HSE06 single point with band energies (8 atoms, 72 k-points, bands at 4 k-points): 2.3 min on 16 vCPUs (AMD EPYC).", "Our DFT code, r²SCAN single point with band energies (8 atoms, 84 k-points, bands at 4 k-points): 17 s on 4 vCPUs (Intel Xeon).", "Our DFT code, r²SCAN DFPT Γ-point phonons, permittivity and Born charges with their ground state (8 atoms, 90 k-points, 420-point k-mesh for the density and further k-points of its own for the field's response): 90 s on 16 vCPUs (AMD EPYC).", "pydefect, finite-size charge corrections, 18 runs: 2 to 3 s each on 4 vCPUs (AMD EPYC), summing to 39 s.", "Its runs, timed or not, include those on the perfect crystal, and the semilocal search for the defect's structures."]}}